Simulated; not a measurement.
{"material": "amorphous Al₆₂Si₂₀B₁₈ oxide", "family": "silicate glasses and oxynitrides", "design": {"base": "Al", "second": "B", "second_percent": 18, "third": "Si", "third_percent": 20, "fourth": null, "fourth_percent": 0, "nitrogen": 0}, "nominal_atomic_percent": {"Al": 23.85, "B": 6.92, "O": 61.54, "Si": 7.69}, "method": "One cell of this glass, which learned potentials quenched from the melt and DFT then relaxed. One cell's values scatter about the glass's. Springs kept the hot anions from pairing. So fast a quench leaves more disorder than a real glass has, and the composition may really crystallise or unmix. VASP then calculated the cells in r²SCAN+rVV10 at one k-point, without spin. A cell counts as relaxed if no force is over 0.15 eV/Å. A learned potential proposes how the ions follow a strain or a field, and directions in which it slides are pinned. That can leave one cell's modulus a fifth too high. The moduli are Voigt's averages, an upper bound. Neighbours are counted within 1.32 times the cation's usual distance to its three nearest anions, and their means are over the cations. The mean bond length averages each kind of bond's median. The formation energy is from the elements' crystals and molecules, whose runs had their own cutoff and k-meshes, with no correction. The electrons' responses are plain r²SCAN's. The spectrum is of independent electrons on a finer mesh, with the empty bands raised by HSE06's shift. Tauc's line is fitted where α is 30,000 to 200,000 per cm, and no gap is given where it ends well below the cells' lowest transitions. The index is at 633 nm, from ε∞ in a finite field, with that spectrum's dispersion.", "check_against_measurements": {"summary": "Against measurements on dense films and bulk glasses of oxides and oxynitrides, this method's mean error, and its root-mean-square error in a change, were: density 1% low and 5% (45 cases); Young's modulus 18% low and 21% (29 cases); index 1% high and 3% (34 cases); dielectric constant κ 3% low and 37% (76 cases); Tauc gap 13% low and 23% (31 cases, and 1 with no value). Over amorphous materials of all sorts, they were 1% high and 2% for 50 bond lengths, and 1% high and 13% for 53 coordination numbers. No formation energy or thermal conductivity was compared.", "properties": {"density": {"bar": "met", "least_change_taken_as_resolved": "12%"}, "Young's modulus": {"bar": "missed, with an error in a change of 21% (23% among films), against a bar of 11% and 64% for predicting no change", "least_change_taken_as_resolved": "26%"}, "refractive index": {"bar": "missed, with an error in a change of 4.1% among films, against a bar of 3.5% and 19% for predicting no change", "least_change_taken_as_resolved": "7%"}, "dielectric constant κ": {"bar": "missed, with an error in a change of 37% (45% among films), against a bar of 15% and 90% for predicting no change", "least_change_taken_as_resolved": "57%"}, "Tauc gap": {"bar": "missed, with an error in a change of 23%, against a bar of 9% and 39% for predicting no change", "least_change_taken_as_resolved": "26%"}, "mean bond length": {"bar": "missed, with an error in a change of 2.7% among films, against a bar of 2% and 22% for predicting no change", "least_change_taken_as_resolved": "4%"}, "mean coordination number": {"bar": "missed, with an error in a change of 13% (15% among films), against a bar of 10% and 69% for predicting no change", "least_change_taken_as_resolved": "17%"}}}, "atoms_in_the_cell": {"Al": 25, "B": 7, "O": 64, "Si": 8}, "density_g_per_cm3": 2.992, "youngs_modulus_gpa": 148.741, "mean_coordination": 4.325, "mean_bond_length_angstrom": 1.73, "formation_energy_ev_per_atom": -3.032, "bulk_modulus_gpa": 111.771, "shear_modulus_gpa": 58.184, "failures": [], "structure_from_the_learned_potential": {"cubic_cell_side_angstrom": 10.367, "positions_angstrom": {"Al": [[2.924, 9.079, 8.498], [7.924, 4.527, 7.482], [6.976, 2.754, 0.636], [5.373, 4.838, 8.198], [9.214, 6.566, 3.075], [9.447, 0.866, 0.977], [8.883, 0.555, 5.998], [7.963, 2.209, 3.459], [6.208, 1.84, 8.077], [1.868, 5.596, 6.484], [0.34, 0.974, 3.725], [0.518, 7.097, 8.437], [6.796, 9.786, 4.836], [3.807, 8.083, 5.253], [4.048, 4.01, 0.709], [8.85, 1.729, 8.434], [7.574, 8.875, 1.603], [1.059, 0.789, 8.389], [3.229, 2.763, 7.471], [3.861, 1.367, 10.324], [6.568, 6.334, 5.518], [0.729, 8.848, 6.166], [1.223, 2.826, 1.23], [0.583, 3.641, 4.215], [3.448, 6.696, 10.035]], "B": [[4.389, 5.435, 6.058], [9.528, 6.805, 0.701], [6.941, 5.423, 10.299], [5.38, 6.849, 1.409], [8.601, 5.06, 4.716], [4.992, 9.92, 6.909], [5.638, 8.094, 3.439]], "O": [[1.318, 4.066, 2.546], [10.016, 1.022, 9.667], [7.059, 5.328, 8.915], [2.105, 7.579, 9.168], [1.641, 2.076, 4.189], [10.06, 1.119, 7.23], [6.664, 3.347, 3.449], [9.019, 9.759, 1.663], [7.846, 6.155, 4.245], [8.278, 4.302, 5.748], [8.145, 1.936, 1.692], [3.201, 1.585, 6.225], [7.992, 9.148, 6.014], [2.083, 8.535, 4.901], [3.508, 0.471, 3.788], [5.503, 10.265, 8.208], [1.587, 2.677, 8.256], [6.481, 9.321, 0.311], [0.508, 1.365, 1.93], [8.475, 7.238, 1.533], [2.459, 5.411, 0.649], [4.243, 8.568, 3.42], [4.458, 2.19, 8.611], [7.374, 1.943, 9.484], [3.366, 6.368, 5.693], [4.319, 5.083, 9.58], [3.735, 4.427, 6.956], [7.941, 6.545, 6.751], [4.131, 2.956, 4.19], [5.72, 7.836, 4.941], [1.311, 4.285, 5.6], [9.713, 6.894, 9.782], [0.033, 6.143, 1.605], [5.515, 0.072, 5.811], [9.704, 8.407, 7.664], [0.993, 7.106, 6.66], [5.975, 7.018, 2.627], [6.632, 9.149, 3.176], [9.634, 2.4, 4.032], [7.658, 1.254, 7.166], [7.383, 4.455, 0.74], [6.209, 6.5, 0.346], [6.364, 3.545, 7.464], [3.979, 8.993, 6.839], [9.69, 4.974, 3.884], [0.313, 3.659, 0.006], [5.394, 6.072, 6.907], [4.005, 0.069, 1.222], [9.315, 3.573, 8.205], [1.906, 9.2, 2.447], [2.052, 6.585, 3.085], [10.343, 10.181, 5.043], [7.088, 8.283, 8.396], [5.233, 2.58, 0.62], [7.805, 0.815, 4.511], [5.289, 5.089, 4.879], [10.218, 7.826, 3.736], [4.598, 4.629, 2.262], [4.449, 8.199, 9.198], [4.136, 7.25, 1.174], [2.662, 0.337, 9.318], [1.048, 5.255, 8.221], [2.82, 2.68, 0.612], [1.545, 9.665, 7.487]], "Si": [[3.456, 9.8, 2.551], [5.902, 8.928, 9.254], [8.186, 8.075, 7.256], [5.203, 3.992, 3.601], [1.416, 8.034, 3.484], [3.171, 1.775, 4.644], [0.494, 3.831, 8.793], [1.557, 5.571, 1.939]]}}, "structure_relaxed_by_dft": {"cubic_cell_side_angstrom": 10.352, "positions_angstrom": {"Al": [[2.916, 9.075, 8.488], [7.915, 4.513, 7.471], [6.971, 2.749, 0.64], [5.357, 4.81, 8.18], [9.198, 6.558, 3.074], [9.435, 0.852, 0.973], [8.872, 0.559, 5.986], [7.944, 2.204, 3.456], [6.205, 1.833, 8.063], [1.843, 5.601, 6.476], [0.335, 0.975, 3.713], [0.504, 7.097, 8.423], [6.782, 9.77, 4.833], [3.801, 8.075, 5.251], [4.035, 4.01, 0.705], [8.844, 1.725, 8.417], [7.569, 8.859, 1.608], [1.063, 0.786, 8.372], [3.225, 2.753, 7.466], [3.865, 1.371, 10.306], [6.562, 6.33, 5.518], [0.722, 8.843, 6.149], [1.217, 2.824, 1.225], [0.585, 3.635, 4.208], [3.44, 6.689, 10.013]], "B": [[4.381, 5.425, 6.057], [9.507, 6.783, 0.695], [6.942, 5.408, 10.284], [5.366, 6.832, 1.406], [8.585, 5.049, 4.709], [4.979, 9.916, 6.904], [5.632, 8.079, 3.434]], "O": [[1.319, 4.058, 2.545], [10.006, 1.015, 9.65], [7.052, 5.302, 8.897], [2.096, 7.571, 9.148], [1.637, 2.069, 4.188], [10.057, 1.128, 7.207], [6.656, 3.351, 3.442], [9.028, 9.724, 1.662], [7.833, 6.154, 4.24], [8.251, 4.291, 5.737], [8.13, 1.911, 1.693], [3.195, 1.568, 6.226], [7.983, 9.134, 6.003], [2.082, 8.533, 4.899], [3.515, 0.478, 3.768], [5.498, 10.261, 8.207], [1.59, 2.675, 8.25], [6.489, 9.307, 0.313], [0.506, 1.364, 1.925], [8.452, 7.218, 1.529], [2.457, 5.406, 0.642], [4.236, 8.555, 3.416], [4.46, 2.192, 8.604], [7.37, 1.949, 9.469], [3.352, 6.365, 5.709], [4.31, 5.076, 9.562], [3.748, 4.403, 6.952], [7.945, 6.532, 6.745], [4.128, 2.958, 4.204], [5.714, 7.833, 4.944], [1.306, 4.279, 5.596], [9.684, 6.855, 9.755], [0.038, 6.139, 1.605], [5.504, 0.081, 5.803], [9.683, 8.415, 7.683], [0.954, 7.098, 6.636], [5.969, 7.002, 2.623], [6.628, 9.138, 3.17], [9.615, 2.403, 4.024], [7.652, 1.24, 7.158], [7.401, 4.444, 0.741], [6.193, 6.479, 0.339], [6.359, 3.529, 7.44], [3.968, 8.983, 6.836], [9.678, 4.968, 3.876], [0.31, 3.667, 0.008], [5.394, 6.06, 6.905], [4.017, 0.068, 1.207], [9.31, 3.566, 8.184], [1.904, 9.19, 2.437], [2.054, 6.578, 3.085], [10.324, 10.167, 5.024], [7.057, 8.259, 8.375], [5.229, 2.585, 0.627], [7.789, 0.813, 4.506], [5.28, 5.098, 4.867], [10.203, 7.813, 3.743], [4.571, 4.63, 2.262], [4.435, 8.192, 9.191], [4.123, 7.243, 1.17], [2.664, 0.346, 9.301], [1.058, 5.256, 8.208], [2.814, 2.677, 0.607], [1.541, 9.649, 7.473]], "Si": [[3.458, 9.786, 2.537], [5.889, 8.919, 9.246], [8.175, 8.067, 7.252], [5.192, 3.994, 3.598], [1.415, 8.028, 3.483], [3.168, 1.768, 4.643], [0.499, 3.832, 8.779], [1.561, 5.562, 1.938]]}}, "run_times": ["melt and quench on the learned potential PET-MAD-S 1.6 (with VASP's single points, to correct its pressure), 6 runs (96 to 104 atoms): 4,361 to 8,158 s each on 4 vCPUs (AMD EPYC, Intel Xeon).", "r²SCAN+rVV10 relaxation in VASP, 6 runs (96 to 104 atoms): 251 to 376 s each on 16 vCPUs (AMD EPYC, Intel Xeon).", "r²SCAN response to a field in VASP, 4 runs (96 to 104 atoms): 548 to 1,813 s each on 16 vCPUs (AMD EPYC, Intel Xeon).", "r²SCAN response to a field in VASP (again, by damped steps, as the Born charges had missed their sum rule) (104 atoms): 2,202 s on 16 vCPUs (AMD EPYC).", "r²SCAN+rVV10 force constants in VASP, 4 runs (96 to 104 atoms): 328 to 781 s each on 16 vCPUs (AMD EPYC).", "r²SCAN+rVV10 elastic constants in VASP, 6 runs (96 to 104 atoms): 564 to 1,057 s each on 16 vCPUs (AMD EPYC, Intel Xeon).", "HSE06 levels in VASP, 4 runs (96 to 104 atoms): 69 to 129 s each on 16 vCPUs (AMD EPYC, Intel Xeon).", "r²SCAN optical spectrum in VASP, 4 runs (96 to 104 atoms): 434 to 517 s each on 16 vCPUs (AMD EPYC)."]}